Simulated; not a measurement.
{"fragment": "N2", "formula": "N2", "covered_by": "acac*, 5 in the cell, or 3.1 a nm²", "abbreviations": {"acac": "acetylacetonate, C5H7O2"}, "face": "Ir(111)", "about": "Part of a network of reactions for the thermal atomic layer deposition of Ir on itself. The slab was cut from the crystal at rev-vdW-DF2's lattice (a = 3.859 Å), and is 11.1 Å thick, with its lowest 67% of atoms held. In rev-vdW-DF2's tests of this slab with Cl, CO and an adatom, a finer k-mesh than the energies' moved an energy of adsorption by up to 0.02 eV (1.0%), a wider cell (where the site was the same) by 0.05 eV (2.3%), and more held layers by 0.06 eV (2.9%), where the percentages are of those energies' mean size.", "method": "Plane-wave PAW DFT in our DFT code. rev-vdW-DF2 made the structures and vibrations, from starts that learned potentials proposed, and r²SCAN+rVV10, optB88-vdW and RPBE are single points on those structures. optB88-vdW is close kin to rev-vdW-DF2, so their agreement shows little. RPBE has no dispersion, so it binds large fragments too weakly, to the slab and to each other. A star marks what is adsorbed. Energies are electronic, with no zero-point energy unless they say so. PET-MAD ran with D3 dispersion. The slab is Ir150, with its lowest 100 atoms held, in a cell of 1.61 nm² by 30 Å, with a dipole correction. Its k-mesh is 2×2 shifted for structures and 3×3 shifted for energies, which are extrapolated from a Gaussian smearing of 0.2 eV. Each energy had a search for lower electronic states. rev-vdW-DF2's also tested for a magnet, and the other methods have spin only where it found one. In a bond or a structure the slab's atoms are marked (s) and the layer's (l), and z is from the slab's highest atom under the layer alone. Atoms count as bonded within 1.22 times the sum of their covalent radii plus 0.1 Å, and hollows of different stacking aren't told apart. Wavenumbers are with the slab held still, so by the reduced mass the stretch of a bond to one of its atoms is too low, by up to about half where that atom is much the lighter. The layer is held still too, so the stretch of a heavy atom's bond to one of its light atoms can be several times too low. The layer's copies are spectators, and whatever the equation names is added to them. Every structure has that same count, which stay whole on the slab but are arranged anew, and its energy is taken against the layer alone, as its own search arranged it, which needn't be the lowest way. What is added can squeeze the spectators into the rest of a small cell, which can cost more than on a wide face at this coverage. Only a metal atom that is added, bare or in a complex, may bond to spectators, and not if one of its ligands is their like. Any other bond to one counts as another species, and so as another step. Whether such a layer would form, or last at a process's temperature, isn't tested here.", "the_layer_alone_in_rev-vdW-DF2": {"copies_by_their_bonds": {"C to 1 Ir; O to 1 Ir (×2)": 3, "C to 1 Ir (×2); O to 1 Ir (×2)": 2}}, "known_errors": ["Against 9 binding energies of H, O and small molecules on Ru, Rh and Ir, derived from measurements, the mean absolute error was 0.33 eV (29% of the mean size) in rev-vdW-DF2, 0.49 (43%) in r²SCAN+rVV10, 0.33 (29%) in optB88-vdW and 0.29 (25%) in RPBE. In rev-vdW-DF2, all of them were too strong. RPBE's error is mostly that of NH₃ and two alkanes, which it binds too weakly or not at all. In rev-vdW-DF2, 7 differences between them of over 0.2 eV (0.61 on average) were 25% off, and 100% had the right sign. So rev-vdW-DF2 missed our pass mark (0.2 eV and 25%, with differences under 50% off and 85% right in sign). Trends between faces are barely tested. No measured case had a halogen, a precursor or a large ligand, or was on Mo or a compound.", "That check is of clean faces. Among spectators only two values were checked, water's binding among O on Ru and CO's barrier to burning among O on Rh (with 0.44 of a layer, against the measured 0.5), and the mean absolute error was 0.18 eV (20% of the mean size) in rev-vdW-DF2, 0.33 (37%) in r²SCAN+rVV10, 0.18 (21%) in optB88-vdW and 0.27 (30%) in RPBE. These are too few for a pass.", "A lower arrangement may exist. A fragment that is no step's reactant has seldom had such a start.", "Of 161 random states and tops on covered faces, a search twice as long from another seed found one lower by over 0.1 eV for 29 (18%), by 1.12 eV at most, and only a higher one for 25. It found one for 1 of the 2 that had none.", "In 14 random cases with no spin in the narrower cells, VASP's r²SCAN+rVV10 gave the saddles' heights over their two ends within 0.008 eV of this program's on average (1.0% of their mean size), and 0.04 eV at worst."], "search": "The learned potential PET-MAD relaxed 73 starts, and then 32 changes to the lowest. Some were set aside, as two spectators came within bonding distance (2 starts). Another learned potential relaxed the lowest again. DFT relaxed 4 of the proposed structures.", "reaction": "N2(g) → N2*", "its_energy_eV": {"covered": {"rev-vdW-DF2": -0.26, "r²SCAN+rVV10": -0.48, "optB88-vdW": -0.24, "RPBE": 0.71, "range": "1.19 eV, 282% of their mean size (0.24 eV without RPBE)", "signs": "differ, but only by RPBE's"}, "clean": {"rev-vdW-DF2": -0.62, "r²SCAN+rVV10": -0.77, "optB88-vdW": -0.6, "RPBE": -0.18}}, "rise_from_the_clean_face_eV": {"rev-vdW-DF2": 0.37, "r²SCAN+rVV10": 0.3, "optB88-vdW": 0.36, "RPBE": 0.88, "range": "0.58 eV, 121% of their mean size (0.07 eV without RPBE)", "signs": "agree"}, "in_rev-vdW-DF2": {"bonded": "N to 1 Ir", "bonded_on_the_clean_face": "N to 1 Ir", "bonds_to_the_slab_Å": {"N2–Ir(s)": [1.88]}, "own_bonds_Å": {"N1–N2": 1.13}, "bader_charge_e": -0.3, "bader_charges_e": {"N1": -0.05, "N2": -0.24}, "work_function_eV": {"the_layer_alone": 3.29, "with_it": 3.33}, "wavenumbers_cm-1": "140 222 426 436 441 2066", "to_the_nearest_spectators_Å": ["N1–H(l) 2.21", "N2–H(l) 2.52", "N1–C(l) 2.65"], "structure_Å": "N1 0.00 0.00 3.00; N2 -0.04 -0.09 1.87; Ir(s) -0.02 -0.18 0.00; H(l) -2.04 -0.38 3.78; H(l) 0.50 -2.49 2.43; C(l) 2.33 1.19 2.59"}, "notes": ["Some of the clean face's values are from a cell of another width."], "run_times": ["a search for a fragment's layers with the learned potential PET-MAD (276 atoms): 7,503 s on 16 vCPUs (AMD EPYC).", "anneals by molecular dynamics, and relaxations with a learned potential, and not DFT (220 atoms): 168 s on one shared H100.", "relaxations with a learned potential, and not DFT, 2 runs (220 to 222 atoms): 2 to 5 s each on one shared H100.", "rev-vdW-DF2 relaxation of a slab in our DFT code, 9 runs (220 to 222 atoms): 433 to 1,259 s each on 16 vCPUs (AMD EPYC, Intel Xeon).", "a run of our DFT code that needed more memory (220 atoms): 724 s on 32 vCPUs (AMD EPYC).", "rev-vdW-DF2 single point on a slab in our DFT code, with a search for lower electronic states (220 atoms): 925 s on 60 vCPUs (Intel Xeon).", "a search for a fragment's poses with the learned potential PET-MAD (152 atoms): 238 s on 16 vCPUs (Intel Xeon).", "a search for a fragment's poses among spectators with the learned potential PET-MAD (222 atoms): 1,195 s on 16 vCPUs (AMD EPYC).", "rev-vdW-DF2 single point on a slab in our DFT code, with a search for lower electronic states, 3 runs (220 to 222 atoms): 1,089 to 3,268 s each on 32 vCPUs (AMD EPYC, Intel Xeon).", "r²SCAN+rVV10 single point on a slab in our DFT code, with a search for lower electronic states, 3 runs (220 to 222 atoms): 513 to 583 s each on 32 vCPUs (AMD EPYC).", "optB88-vdW single point on a slab in our DFT code, with a search for lower electronic states, 3 runs (220 to 222 atoms): 135 to 193 s each on 32 vCPUs (AMD EPYC, Intel Xeon).", "RPBE single point on a slab in our DFT code, with a search for lower electronic states, 3 runs (220 to 222 atoms): 126 to 185 s each on 32 vCPUs (AMD EPYC, Intel Xeon).", "rev-vdW-DF2 single point on a slab in our DFT code, with a search for lower electronic states, 2 runs (220 atoms): 104 to 176 s each on 16 vCPUs (AMD EPYC).", "rev-vdW-DF2 force constants of an adsorbate by finite differences in our DFT code (222 atoms): 2,300 s on 16 vCPUs (Intel Xeon)."]}